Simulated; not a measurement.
{"formula": "CoTi5N6", "space_group": "C2/m", "property": "altermagnetism and spin splitting", "method": {"name": "r²SCAN", "program": "dft", "known_error": "Its classing of a given order agreed with a second analysis for all 137 antiferromagnets in our tests, so it is as sure as the calculated order and structure."}, "notes": ["These values belong to the calculated collinear order, which may well not be the real one, and another order would have others.", "The remaining notes are on the crystal's structure and ground state.", "r²SCAN can give a metal moments that are too large, or that the real one lacks, and can choose the wrong order.", "r²SCAN puts the magnetic metals Cr, Fe and Co too low in energy beside many of their compounds, so this crystal's energy above the hull may be too high."], "caution": "The crystal's structure or ground state is in some doubt; see the notes after the results.", "values": {"is_altermagnet": false, "largest_spin_moment_within_a_sphere_μB": 2.13}, "structure": {"cell": {"a": 5.174, "b": 8.982, "c": 5.164, "beta": 109.46}, "sites": [["Co", "2a", 0, 0, 0], ["Ti", "2d", 0, 0.5, 0.5], ["Ti", "4g", 0, 0.3352, 0], ["Ti", "4h", 0, 0.1598, 0.5], ["N", "4i", 0.2556, 0, 0.7488], ["N", "8j", 0.2441, 0.3291, 0.7441]], "relaxed_in": "r²SCAN", "starting_structure": "a calculated one from the Alexandria database"}, "ground_state": {"method": "r²SCAN", "program": "dft", "energy_above_hull_meV_per_atom": 46, "magnetic_order": "antiferromagnetic", "kind_of_order_is_decided_in_this_method": false}, "notes_on_the_results": {"notes": ["In the calculated order, spins are opposed in half of the Co–Co pairs at 5.18 Å and in none at 5.97 Å. The real crystal's pattern can be another.", "It isn't an altermagnet, since a translation takes one spin's atoms to the other's, which makes the two spins' bands the same at every k-point. None of the orders that were searched is one.", "The remaining notes are on the crystal's structure and ground state.", "The magnetic order is undecided, since the lowest states are too close to rank with confidence."]}}